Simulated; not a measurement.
{"title": "First ligand exchange, on θ-TaN(0001), with a full layer of NH in the places of the next N: TiCl₄ binds at N–H and loses Cl as HCl", "sort": "first ligand exchange", "process": "Steps of this sort occur in a precursor's half-cycle of atomic layer deposition. These molecules and this surface are one of many combinations that were calculated for comparison, and need not be a working process.", "equation": "N–H* + TiCl₄ → N–TiCl₃* + HCl", "notation": "A star marks what is bound to the surface.", "surface": "θ-TaN(0001), with a full layer of NH in the places of the next N", "molecules": ["TiCl₄, titanium tetrachloride", "HCl, hydrogen chloride"], "series": [{"series": "on several surfaces: TiCl₄ binds at X–H and loses Cl as HCl", "what_changes": "the surface", "here": "θ-TaN(0001), with a full layer of NH in the places of the next N"}, {"series": "on θ-TaN(0001), with a full layer of NH in the places of the next N: MCl₄ binds at N–H and loses Cl as HCl", "what_changes": "the central atom M", "here": "Ti"}, {"series": "on θ-TaN(0001), with a full layer of NH in the places of the next N: TiL₄ binds at N–H and loses L as HL", "what_changes": "the ligand L", "here": "Cl"}], "method": {"slab": "The slab was cut from the bulk crystal, with 7 atomic layers, and Ta outermost on both sides. The lowest 3 are held at the bulk's places. The cell has r²SCAN+rVV10's own lattice constants. θ-TaN has the structure of WC, and isn't the usual hexagonal phase, ε. Barrier films are mostly cubic or amorphous. The full, ordered layer is an idealised ending. For this record DFT relaxed all but the 36 held atoms of the slab's 108 (Ta₄₈N₄₈H₁₂), in a periodic cell of 10.15 by 10.15 Å at 120° (0.89 nm²) that is 30 Å high.", "dft": "Plane-wave PAW DFT in our DFT code, with a cutoff of 510 eV (around which the plane waves fade out), a 3×3 mesh of k-points shifted from Γ by 0.5 and 0.5 of a step, Gaussian smearing of 0.2 eV and a dipole correction. Each gas is one molecule in a box, at the same cutoff. Structures were converged on r²SCAN+rVV10's own forces, to 0.03 eV/Å unless a doubt says otherwise, by our optimiser, in which a learned potential only chooses the next point. Each energy is then a single point with a search for lower electronic states, magnetic ones included. The values in rev-vdW-DF2 and RPBE are such single points on r²SCAN+rVV10's structures, and not those methods' own minima or saddles. RPBE has no dispersion term, so can put a state that dispersion binds, as it does a large adsorbed molecule, far too high.", "search": "Paths were searched with the potential PET-MAD (PET-MAD-S 1.6, learned from r²SCAN without spin), with D3(BJ) added. From 8 choices of reacting atoms it relaxed 190 poses with the bonds half made, tried to climb from 13 of them to saddles, and drove the bonds from 20 other starts, and found 26 paths, repeats included. The choices were of these sorts: at an NH bonded to three Ta, with that group's own hydrogen; at an NH bonded to three Ta, with the proton of a neighbour, an NH bonded to three Ta; at an NH bonded to three Ta, with that group's own hydrogen, from a start that also touches an NH bonded to three Ta. A second learned potential made 135 further searches for saddles and relaxed 200 poses of the adsorbed gas. 8 of the lowest paths were then tried in DFT. The record gives one that runs downhill from the gas if there is one, and otherwise the lowest, preferring those without side reactions. Each saddle has a negative curvature in DFT, and was followed down on both sides. A lower path, or another reaction altogether, may exist. Any barrier between the gas and the path's start wasn't searched for in DFT.", "zero_point_terms": "They are harmonic, from the vibrations of 14 atoms at and around the reacting bonds, with all the others held. Each is for r²SCAN+rVV10's own states, and needn't suit a method whose value is between others.", "warnings": "The optimiser's points go through the program's interface for dynamics, which can warn of a trajectory's energy whenever the search jumps to an unrelated structure. A real change of electronic state at a given structure shows against its single point, and is then listed as a doubt."}, "known_errors": ["This sort of step missed our check against measurements. Against 4 measured apparent activation energies, of silanes with silica's OH and of water with Al–CH₃, with zero-point terms added, r²SCAN+rVV10 was off by 0.27 eV on average (31% of their mean size), and too low in 2. On the same structures the error was 0.26 eV (30%) in HSE06-D3(BJ), 0.28 eV (33%) in rev-vdW-DF2, 0.48 eV (56%) in RPBE. Of 5 differences over 0.3 eV between those cases, r²SCAN+rVV10 had the right sign in 3, and was off by 0.45 eV (55%) on average. One reference was measured in supercritical CO₂, and one is our slope through two measured rates. No barrier of a metal precursor, or on a nitride, was checked. As a rough test of energies, one molecule's ligand exchanges in r²SCAN+rVV10 released this share of a whole cycle's measured heat, which includes the film's condensation: 72% for Al₂O₃.", "In 97 random steps of this kind, searched with one potential, a second search with twice the tries found a path more than 0.1 eV lower, or one with no barrier, in 16, where barriers averaged 0.9 eV. Three slower ones hadn't ended, and neither search can find a mechanism that wasn't among its routes.", "On our structures, mostly of non-metals, VASP's single points repeated 133 of r²SCAN+rVV10's barriers to 0.008 eV on average (1% of their mean size), and 159 reaction energies to 0.012 eV (1%). A finer k-mesh moved such values by under 0.01 eV on average (under 1%), and by 0.17 eV at most.", "Energies are electronic ones, extrapolated to no smearing, with no zero-point, thermal or entropy terms and no spin–orbit coupling. They hold for this slab and coverage, and the slab's size wasn't varied for this case."], "doubts": ["Some of these results are doubtful; see the notes after them."], "reacting_bonds": {"site_and_mechanism": "at an NH bonded to three Ta, with the proton of a neighbour, an NH bonded to three Ta", "bonds_to_form": ["H108–Cl111", "Ti109–N85"], "bonds_to_break": ["N107–H108"], "pairs_that_the_search_drew_together": ["H86–N107"], "bonds_free_to_break_or_stay": ["Ti109–Cl111", "N85–H86"]}, "outcome": "Two saddles were found on the path.", "values": [{"quantity": "barrier", "definition": "The energy of saddle 1 less that of the path's start. It's the path's largest rise from a minimum to a later saddle. In RPBE, another of the path's saddles or minima gives a larger value, which is the one given.", "eV": {"r²SCAN+rVV10": 0.97, "rev-vdW-DF2": 0.98, "RPBE": 1.46}, "agreement": "The slab's 2 methods with dispersion span 0.01 eV, or 1% of r²SCAN+rVV10's value.", "zero_point_term_to_add_eV": {"r²SCAN+rVV10": -0.02}}, {"quantity": "saddle's energy from the gas"}, {"quantity": "reverse barrier, out of an earlier well", "definition": "The energy of saddle 1 less that of intermediate 2. It's the largest such rise on the way back from the path's end. In RPBE, another of the path's saddles or minima gives a larger value, which is the one given. Intermediate 2 comes before the step's own change is complete, and from the path's end back to it the largest rise is only 0.13 eV in r²SCAN+rVV10.", "eV": {"r²SCAN+rVV10": 0.85, "rev-vdW-DF2": 0.78, "RPBE": 0.2}, "agreement": "The slab's 2 methods with dispersion span 0.07 eV, or 8% of r²SCAN+rVV10's value.", "zero_point_term_to_add_eV": {"r²SCAN+rVV10": -0.01}}, {"quantity": "adsorption energy", "definition": "The energy of the path's start less that of the reactants apart. It's negative where the gas binds, before it reacts. Only places near the reacting sites were searched.", "eV": {"r²SCAN+rVV10": -0.97, "rev-vdW-DF2": -0.68, "RPBE": -0.03}, "agreement": "The slab's 2 methods with dispersion agree on the sign, and span 0.29 eV, or 30% of r²SCAN+rVV10's value.", "zero_point_term_to_add_eV": {"r²SCAN+rVV10": 0.01}}, {"quantity": "reaction energy"}, {"quantity": "reaction energy to the lowest product found"}, {"quantity": "reaction energy before anything leaves"}, {"quantity": "desorption energy of what leaves", "definition": "The energy of the products apart less that of the path's end. It includes the surface's relaxation afterwards, and no barrier to it was searched for.", "eV": {"r²SCAN+rVV10": 0.46, "rev-vdW-DF2": 0.44, "RPBE": 0.1}, "agreement": "The slab's 2 methods with dispersion agree on the sign, and span 0.02 eV, or 4% of r²SCAN+rVV10's value. RPBE, without dispersion, has the same sign as r²SCAN+rVV10.", "zero_point_term_to_add_eV": {"r²SCAN+rVV10": -0.04}}], "notes": ["Where two minima follow each other on the path, the saddle between them wasn't located. They can differ in conformation or in bonding.", "In rev-vdW-DF2 the atoms' moments differ much from r²SCAN+rVV10's in the surface before the step, the path's start, saddle 1, intermediate 2, saddle 2, the path's end and the surface after the step.", "In RPBE the atoms' moments differ much from r²SCAN+rVV10's in the surface before the step, the path's start, saddle 1, intermediate 2, saddle 2, the path's end and the surface after the step."], "states": {"about": "All of these are r²SCAN+rVV10's, unless a key names another method. An atom's number is its place in the cell, and a bonded neighbour is any atom within about 1.3 times the sum of the covalent radii, which at a saddle can be a mere contact. Energies count from the surface before the step, with any arriving gas far away. An imaginary wavenumber is from DFT's curvature along a direction that the optimiser's model gave, so its size is a lower limit. Stiff vibrations are the harmonic ones above 1300 cm⁻¹, of the atoms around the reacting bonds alone. Atoms' moments are Hirshfeld's. Where a molecule has no bound empty level, its LUMO is a state of its box. The dipole is the whole cell's, and is positive where its positive end is on top.", "in_order": [{"state": "the surface before the step", "is": "a minimum", "lengths_Å": {"N107–H108": 1.01, "H86–N107": 3.1, "N85–H86": 1.01}, "stiff_vibrations_per_cm": [3526, 3528], "bonded_neighbours_Å": {"N85": "H86 1.01, Ta74 2.09, Ta77 2.09, Ta73 2.09", "H86": "N85 1.01", "N107": "H108 1.01, Ta73 2.09, Ta84 2.09, Ta76 2.09", "H108": "N107 1.01"}, "bader_charges_e": {"N85": -1.43, "H86": 0.35, "N107": -1.43, "H108": 0.35}, "moments_muB": {"cell": 0.34, "N85": 0.02, "H86": 0.0, "N107": 0.02, "H108": 0.0}, "work_function_eV": 2.92, "cell's_moment_by_method_muB": {"r²SCAN+rVV10": 0.3, "rev-vdW-DF2": 0.0, "RPBE": 0.0}, "dipole_e_Å": 1.13}, {"state": "the arriving gas", "is": "a molecule of TiCl₄", "lengths_Å": {"Ti109–Cl111": 2.17}, "bonded_neighbours_Å": {"Ti109": "Cl113 2.17, Cl111 2.17, Cl112 2.17, Cl110 2.17", "Cl111": "Ti109 2.17"}, "bader_charges_e": {"Ti109": 2.03, "Cl111": -0.51}, "homo_lumo_gap_eV": {"r²SCAN+rVV10": 4.07}}, {"state": "the path's start", "is": "a minimum", "energy_eV": -0.97, "lengths_Å": {"H108–Cl111": 3.41, "Ti109–N85": 4.34, "N107–H108": 1.01, "H86–N107": 3.04, "Ti109–Cl111": 2.24, "N85–H86": 1.01}, "stiff_vibrations_per_cm": [3513, 3520], "bonded_neighbours_Å": {"N85": "H86 1.01, Ta77 2.08, Ta73 2.09, Ta74 2.09", "H86": "N85 1.01", "N107": "H108 1.01, Ta76 2.09, Ta73 2.09, Ta84 2.10", "H108": "N107 1.01", "Ti109": "Cl110 2.19, Cl113 2.23, Cl112 2.24, Cl111 2.24", "Cl111": "Ti109 2.24"}, "bader_charges_e": {"N85": -1.45, "H86": 0.4, "N107": -1.44, "H108": 0.38, "Ti109": 1.93, "Cl111": -0.62, "sum over the atoms from the gas": -0.47}, "moments_muB": {"cell": 0.71, "N85": 0.03, "H86": 0.0, "N107": 0.02, "H108": 0.0, "Ti109": -0.49, "Cl111": -0.01}, "work_function_eV": 4.91, "dipole_e_Å": 0.16}, {"state": "saddle 1", "is": "a saddle", "energy_eV": 0.0, "lengths_Å": {"H108–Cl111": 2.39, "Ti109–N85": 2.7, "N107–H108": 1.01, "H86–N107": 2.42, "Ti109–Cl111": 2.31, "N85–H86": 1.04}, "angles_deg": {"N107–H108–Cl111": 136, "Ti109–Cl111–H108": 114, "Cl111–Ti109–N85": 79, "H86–N85–Ti109": 62}, "imaginary_wavenumber_per_cm": 142, "stiff_vibrations_per_cm": [3182, 3505], "bonded_neighbours_Å": {"N85": "H86 1.04, Ta74 2.13, Ta77 2.14, Ta73 2.26", "H86": "N85 1.04, Ta73 2.23", "N107": "H108 1.01, Ta84 2.07, Ta76 2.07, Ta73 2.10", "H108": "N107 1.01", "Ti109": "Cl110 2.22, Cl113 2.22, Cl112 2.29, Cl111 2.31", "Cl111": "Ti109 2.31"}, "bader_charges_e": {"N85": -1.5, "H86": 0.37, "N107": -1.45, "H108": 0.41, "Ti109": 1.98, "Cl111": -0.62}, "moments_muB": {"cell": 1.17, "N85": 0.03, "H86": 0.0, "N107": 0.02, "H108": 0.01, "Ti109": -0.3, "Cl111": 0.0}, "work_function_eV": 5.24, "dipole_e_Å": 0.0, "other_bonds_since_the_reactants": "Ta73–H86 formed"}, {"state": "intermediate 1", "is": "a minimum", "energy_eV": -0.84, "lengths_Å": {"H108–Cl111": 2.54, "Ti109–N85": 2.0, "N107–H108": 1.02, "H86–N107": 2.28, "Ti109–Cl111": 2.33, "N85–H86": 1.06}, "other_bonds_since_the_reactants": "Ta73–H86 and H86–Ti109 formed"}, {"state": "intermediate 2", "is": "a minimum", "energy_eV": -0.85, "lengths_Å": {"H108–Cl111": 1.97, "Ti109–N85": 2.17, "N107–H108": 1.06, "H86–N107": 2.63, "Ti109–Cl111": 4.29, "N85–H86": 1.05}, "stiff_vibrations_per_cm": [2730, 3013], "bonded_neighbours_Å": {"N85": "H86 1.05, Ta77 2.15, Ta74 2.15, Ta73 2.16, Ti109 2.17", "H86": "N85 1.05", "N107": "H108 1.06, Ta76 2.05, Ta84 2.06, Ta73 2.10", "H108": "N107 1.06", "Ti109": "N85 2.17, N93 2.17, N87 2.18, Cl110 2.28, Cl113 2.28, Cl112 2.30", "Cl111": "none"}, "bader_charges_e": {"N85": -1.56, "H86": 0.45, "N107": -1.49, "H108": 0.47, "Ti109": 2.07, "Cl111": -0.67}, "moments_muB": {"cell": 0.93, "N85": 0.01, "H86": 0.0, "N107": 0.05, "H108": 0.01, "Ti109": 0.0, "Cl111": 0.04}, "work_function_eV": 6.54, "dipole_e_Å": -0.65, "other_bonds_since_the_reactants": "N87–Ti109 and N93–Ti109 formed"}, {"state": "saddle 2", "is": "a saddle", "energy_eV": -0.34, "lengths_Å": {"H108–Cl111": 1.28, "Ti109–N85": 2.1, "N107–H108": 2.93, "H86–N107": 2.65, "Ti109–Cl111": 4.48, "N85–H86": 1.03}, "angles_deg": {"N107–H108–Cl111": 107, "Ti109–Cl111–H108": 123, "Cl111–Ti109–N85": 59, "H86–N85–Ti109": 89}, "imaginary_wavenumber_per_cm": 212, "stiff_vibrations_per_cm": [2912, 3291], "bonded_neighbours_Å": {"N85": "H86 1.03, Ti109 2.10, Ta77 2.15, Ta74 2.16, Ta73 2.18", "H86": "N85 1.03", "N107": "Ta76 1.97, Ta84 2.00, Ta73 2.07", "H108": "Cl111 1.28", "Ti109": "N85 2.10, N93 2.11, N87 2.12, Cl110 2.33, Cl113 2.34, Cl112 2.38", "Cl111": "H108 1.28"}, "bader_charges_e": {"N85": -1.55, "H86": 0.44, "N107": -1.36, "H108": 0.3, "Ti109": 2.06, "Cl111": -0.29}, "moments_muB": {"cell": 0.07, "N85": 0.0, "H86": 0.0, "N107": 0.01, "H108": 0.0, "Ti109": 0.0, "Cl111": 0.0}, "work_function_eV": 5.83, "dipole_e_Å": -0.3, "other_bonds_since_the_reactants": "N87–Ti109 and N93–Ti109 formed"}, {"state": "the path's end", "is": "a minimum", "energy_eV": -0.46, "lengths_Å": {"H108–Cl111": 1.32, "Ti109–N85": 2.07, "N107–H108": 5.07, "H86–N107": 2.63, "Ti109–Cl111": 5.2, "N85–H86": 1.03}, "stiff_vibrations_per_cm": [2424, 3330], "bonded_neighbours_Å": {"N85": "H86 1.03, Ti109 2.07, Ta77 2.15, Ta74 2.15, Ta73 2.18", "H86": "N85 1.03", "N107": "Ta76 1.97, Ta84 2.00, Ta73 2.06", "H108": "Cl111 1.32", "Ti109": "N85 2.07, N93 2.11, N87 2.11, Cl110 2.33, Cl113 2.33, Cl112 2.43", "Cl111": "H108 1.32"}, "bader_charges_e": {"N85": -1.55, "H86": 0.43, "N107": -1.36, "H108": 0.36, "Ti109": 2.06, "Cl111": -0.39}, "moments_muB": {"cell": 0.07, "N85": 0.0, "H86": 0.0, "N107": 0.01, "H108": 0.0, "Ti109": 0.0, "Cl111": 0.0}, "work_function_eV": 5.95, "dipole_e_Å": -0.35, "other_bonds_since_the_reactants": "N87–Ti109 and N93–Ti109 formed"}, {"state": "the surface after the step", "is": "a minimum", "lengths_Å": {"Ti109–N85": 2.11, "H86–N107": 2.65, "N85–H86": 1.03}, "stiff_vibrations_per_cm": [3347], "bonded_neighbours_Å": {"N85": "H86 1.03, Ti109 2.11, Ta77 2.14, Ta74 2.15, Ta73 2.17", "H86": "N85 1.03", "N107": "Ta76 1.97, Ta84 2.00, Ta73 2.06", "Ti109": "N85 2.11, N93 2.11, N87 2.12, Cl110 2.34, Cl113 2.34, Cl112 2.35"}, "bader_charges_e": {"N85": -1.55, "H86": 0.43, "N107": -1.36, "Ti109": 2.06}, "moments_muB": {"cell": 0.08, "N85": 0.0, "H86": 0.0, "N107": 0.01, "Ti109": 0.0}, "work_function_eV": 5.78, "dipole_e_Å": -0.27, "other_bonds_since_the_reactants": "N87–Ti109 and N93–Ti109 formed"}, {"state": "the leaving gas", "is": "a molecule of HCl", "lengths_Å": {"H108–Cl111": 1.28}, "stiff_vibrations_per_cm": [2974], "bonded_neighbours_Å": {"H108": "Cl111 1.28", "Cl111": "H108 1.28"}, "bader_charges_e": {"H108": 0.29, "Cl111": -0.29}, "homo_lumo_gap_eV": {"r²SCAN+rVV10": 7.77}}]}, "structures": {"about": "Positions in Å of the reacting groups and the atoms that hold them, with the vacuum along +z. The slab is periodic in its plane, so two bonded atoms may be printed a cell apart. The minima and saddles are r²SCAN+rVV10's.", "the path's start": "Ta73 -2.55 4.39 14.63; Ta74 -2.54 7.33 14.64; Ta76 0.01 2.92 14.64; Ta77 0.01 5.87 14.63; Ta84 2.54 10.26 14.65; N85 -1.68 5.85 15.85; H86 -1.69 5.82 16.87; N87 -1.69 8.80 15.86; N93 0.84 7.32 15.86; N107 -1.69 2.94 15.87; H108 -1.68 2.98 16.88; Ti109 -2.49 7.30 19.86; Cl110 -2.50 7.20 22.05; Cl111 -2.98 5.27 19.04; Cl112 -0.50 7.93 19.06; Cl113 -3.99 8.76 19.07", "saddle 1": "Ta73 -2.54 4.40 14.63; Ta74 -2.54 7.31 14.68; Ta76 -0.02 2.95 14.64; Ta77 -0.01 5.85 14.67; Ta84 2.54 10.27 14.63; N85 -1.65 5.92 16.04; H86 -2.02 5.17 16.66; N87 -1.70 8.84 15.84; N93 0.89 7.34 15.83; N107 -1.69 2.92 15.85; H108 -1.71 2.89 16.87; Ti109 -1.70 6.37 18.71; Cl110 -0.69 5.77 20.59; Cl111 -2.62 4.25 18.61; Cl112 -0.29 8.17 18.57; Cl113 -3.57 7.47 19.15", "saddle 2": "Ta73 -2.53 4.39 14.64; Ta74 -2.55 7.32 14.66; Ta76 -0.03 2.95 14.69; Ta77 0.00 5.85 14.65; Ta84 2.53 10.27 14.67; N85 -1.68 5.87 15.99; H86 -1.94 5.31 16.82; N87 -1.68 8.77 15.97; N93 0.83 7.33 15.97; N107 -1.67 2.89 15.78; H108 -2.93 2.59 18.41; Ti109 -0.84 7.31 17.26; Cl110 0.20 5.71 18.60; Cl111 -3.02 3.77 18.92; Cl112 0.14 9.03 18.58; Cl113 -2.74 7.36 18.62", "the path's end": "Ta73 -2.53 4.39 14.64; Ta74 -2.55 7.33 14.66; Ta76 -0.03 2.95 14.69; Ta77 0.00 5.85 14.65; Ta84 2.53 10.27 14.67; N85 -1.68 5.87 15.99; H86 -1.94 5.30 16.80; N87 -1.67 8.77 15.98; N93 0.83 7.32 15.97; N107 -1.67 2.89 15.78; H108 -5.53 2.11 18.97; Ti109 -0.86 7.29 17.24; Cl110 0.10 5.65 18.59; Cl111 -5.90 3.37 19.07; Cl112 0.25 8.95 18.62; Cl113 -2.74 7.44 18.61"}, "notes_on_the_results": {"doubts": ["The single point of the lowest product has a force of 0.08 eV/Å, where the run that made its structure had 0.01.", "The program warned of the electronic state or energy of the lowest product (changed order, unconfirmed state).", "The program warned of the electronic state or energy of the path's start (unconfirmed state).", "The program warned of the electronic state or energy of saddle 1 (unconfirmed state).", "The single point of intermediate 1 has a force of 0.12 eV/Å, where the run that made its structure had 0.01.", "The program warned of the electronic state or energy of intermediate 1 (changed order, unconfirmed state).", "The single point of intermediate 2 has a force of 0.14 eV/Å, where the run that made its structure had 0.01.", "The program warned of the electronic state or energy of saddle 2 (unconfirmed state).", "The program warned of the electronic state or energy of the path's end (unconfirmed state).", "The program warned of the electronic state or energy of the surface after the step (unconfirmed state)."]}, "run_times": ["search for the step's paths with the learned potential PET-MAD and D3(BJ) (113 atoms): 4,279 s on 16 vCPUs (AMD EPYC).", "first guesses at the step's saddles with the learned potential PET-MAD and D3(BJ) (113 atoms): 399 s on 16 vCPUs (AMD EPYC).", "searches for saddles and their ends with a learned potential, and not DFT, 3 runs (113 atoms): 8 to 326 s each on one shared H100.", "turning groups about their bonds, with no energies: 2 s on 4 vCPUs (AMD EPYC).", "relaxations with a learned potential, and not DFT, 2 runs (111 to 113 atoms): 11 to 29 s each on one shared H100.", "checks of the proposed structures with the learned potential PET-MAD and D3(BJ), 2 runs (113 atoms): 26 to 856 s each on 8 vCPUs (AMD EPYC, Intel Xeon).", "r²SCAN+rVV10 relaxation in our DFT code, with the learned potential PET-MAD choosing the steps (108 atoms): 244 s on 16 vCPUs (Intel Xeon).", "r²SCAN+rVV10 single point in our DFT code, with a search for lower electronic states (108 atoms): 17,747 s on 16 vCPUs (Intel Xeon).", "r²SCAN+rVV10 relaxation of a molecule in our DFT code, with the learned potential PET-MAD choosing the steps, 2 runs (2 to 5 atoms): 10 to 15 s each on 8 vCPUs (AMD EPYC).", "r²SCAN+rVV10 single point of a molecule in our DFT code, with a search for lower electronic states, 2 runs (2 to 5 atoms): 11 to 28 s each on 8 vCPUs (AMD EPYC).", "r²SCAN+rVV10 search for saddles and their ends in our DFT code, with the learned potential PET-MAD choosing the steps (113 atoms): 58,744 s on 32 vCPUs (AMD EPYC).", "r²SCAN+rVV10 single point in our DFT code, with a search for lower electronic states, 13 runs (111 to 113 atoms): 2,727 to 9,490 s each on 32 vCPUs (AMD EPYC, Intel Xeon).", "r²SCAN+rVV10 relaxation in our DFT code, with the learned potential PET-MAD choosing the steps, 7 runs (111 to 113 atoms): 2,439 to 10,384 s each on 32 vCPUs (AMD EPYC, Intel Xeon).", "search for the lowest product with the learned potential PET-MAD and D3(BJ) (113 atoms): 249 s on 16 vCPUs (Intel Xeon).", "rev-vdW-DF2 single point in our DFT code, with a search for lower electronic states, 3 runs (108 to 113 atoms): 357 to 679 s each on 32 vCPUs (AMD EPYC, AMD EPYC 9755, Intel Xeon).", "RPBE single point in our DFT code, with a search for lower electronic states, 3 runs (108 to 113 atoms): 658 to 1,061 s each on 32 vCPUs (AMD EPYC 9755, Intel Xeon).", "rev-vdW-DF2 single point of a molecule in our DFT code, with a search for lower electronic states, 2 runs (2 to 5 atoms): 9 to 15 s each on 8 vCPUs (AMD EPYC).", "RPBE single point of a molecule in our DFT code, with a search for lower electronic states, 2 runs (2 to 5 atoms): 5 to 8 s each on 8 vCPUs (AMD EPYC).", "rev-vdW-DF2 single points on 5 structures in our DFT code, with a search for lower electronic states (113 atoms): 5,749 s on 32 vCPUs (Intel Xeon).", "RPBE single points on 5 structures in our DFT code, with a search for lower electronic states (113 atoms): 5,552 s on 32 vCPUs (AMD EPYC 9755).", "r²SCAN+rVV10 force constants by finite differences in our DFT code, 6 runs (111 to 113 atoms): 5,088 to 15,631 s each on 32 vCPUs (AMD EPYC, Intel Xeon, Intel Xeon 6975P-C).", "r²SCAN+rVV10 force constants by finite differences in our DFT code, 2 runs (2 to 5 atoms): 20 to 82 s each on 8 vCPUs (AMD EPYC).", "r²SCAN+rVV10 force constants by finite differences in our DFT code (108 atoms): 3,919 s on 16 vCPUs (Intel Xeon 6975P-C)."]}